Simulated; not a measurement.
{"formula": "Cr5Ir", "space_group": "Cmmm", "property": "Mössbauer parameters", "of": {"nucleus": "193Ir"}, "method": {"name": "r²SCAN", "program": "dft", "known_error": "These runs use the DFT code's usual PAW data, as the ground state did."}, "notes": ["The hyperfine field rests on the calculated magnetic order, leaves out its orbital and dipolar parts, which can be as large, and isn't given as a value. It has hardly been tested at this nucleus, and may be several times off.", "Spin–orbit coupling is left out, which can move the gradients at and beside Ir. In our tests it moved some heavy elements' by next to nothing, and Bi's in Bi₂Se₃ by over half.", "The gradients are those of the magnetic state, whose order, uneven filling of the orbitals or slight distortion can give a site a gradient or an asymmetry that the structure's symmetry forbids.", "The remaining notes are on the crystal's structure and ground state.", "r²SCAN puts the magnetic metals Cr, Fe and Co too low in energy beside many of their compounds, so one that has been made can seem unstable, most of all where that element is among its competing phases.", "r²SCAN can give a metal moments that are too large, or that the real one lacks, and can choose the wrong order.", "r²SCAN's large moments on Cr made several metals' volumes over 5% too large in our tests."], "structure": {"cell": {"a": 4.249, "b": 12.669, "c": 2.98}, "sites": [["Cr", "2a", 0, 0, 0], ["Cr", "4i", 0, 0.329, 0], ["Cr", "4j", 0, 0.1642, 0.5], ["Ir", "2c", 0.5, 0, 0.5]], "relaxed_in": "r²SCAN", "starting_structure": "a calculated one from the Alexandria database"}, "values": {"sites": {"Ir": {"isomer_shift_mm_per_s": 0.98, "quadrupole_splitting_mm_per_s": 1.62, "Vzz_1e21_V_per_m2": 10.4, "asymmetry": 0.3, "Vzz_axis": "along c", "contact_hyperfine_field_T": null}}}, "ground_state": {"method": "r²SCAN", "program": "dft", "energy_above_hull_meV_per_atom": 60, "magnetic_order": "ferrimagnetic"}, "notes_on_the_results": {"notes": ["The parameters are for atoms at rest. Velocities are for the γ ray of 73 keV. The splitting has the sign of eQVzz, for the ground level's tabulated quadrupole moment Q of +751 mb (Stone, IAEA, INDC(NDS)-0833, 2021).", "At Ir the calculation gives a contact hyperfine field of −87.8 T, counted as positive along the crystal's net spin moment.", "By Löwdin's projections in the DFT code, Ir's d orbitals hold 8.02 electrons, and dxy + dx²−y² − (dxz + dyz)/2 − dz² is +0.09, with z along the axis of Vzz. These counts move charge from anions to cations, so they compare only between sites with like neighbours, and to about 0.03 electron. A positive imbalance makes Vzz more positive, but uneven p orbitals, which aren't counted, often outweigh it.", "The isomer shift is against Ir metal, from the density at the nucleus by a straight line that is fitted to the measured shifts of 7 sites. So few sites make the known error itself unsure, and five of them are complex ions, which we calculated in salts of our own choice."]}, "run_times": {"this_property": ["r²SCAN single point with electric field gradients (6 atoms, 5,100 k-points, spin-polarised): 2.5 min on 16 vCPUs (Intel Xeon).", "r²SCAN single point with electric field gradients on a coarser k-mesh as a check (6 atoms, 2,304 k-points, spin-polarised): 3.5 min on 4 vCPUs (Intel Xeon).", "r²SCAN single point (6 atoms, 1,080 k-points, spin-polarised): 1.8 min on 4 vCPUs (Intel Xeon).", "Together these used 61 vCPU-minutes."]}}